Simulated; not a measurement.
{"film": "amorphous Ga₂O₃", "defect": "one added H", "method": "Plane-wave PAW DFT in VASP 6.6.1, with the potentials In_d, Ga_d_GW, Zn, O and H, at 450 eV, in a periodic amorphous cell of about 72 metal atoms, made self-consistent at the one k-point (¼, ¼, ¼). Each run begins with a rough one in PBEsol, which in a charged cell gives a BRMIX warning, as it starts from neutral atoms. Every run is a single point at a structure that r²SCAN relaxed in our DFT code, in a cell that a learned potential had quenched. A defect's structure is a minimum from a search about one site. It needn't be the lowest there, nor its charge the stable one. The cell has one defect for about 100 O, and a uniform background cancels any charge. Its O are matched to the perfect film's by the least movement, which also names any vacant site, and a distance from the defect is from the nearest of that site and its H. r²SCAN and LAK are meta-GGAs, and HSE06 is a screened hybrid. A shift is a core electron's binding energy, as XPS sees it, less its element's mean in the perfect cell. An initial-state shift has no hole, and is that of the depth of r²SCAN's 1s level, for the metals too. A shift with the hole comes from the cost in total energy of taking an electron from one atom's O 1s, In 3d, Ga 2p or Zn 2p shell and out of the cell, while the valence electrons relax, without spin, and the atoms and the other core electrons are held. That cost less the 1s level's depth is set against its mean over eight O, or two atoms of that metal, drawn at random from the perfect cell, and the difference is added to the initial-state shift. A defect's cell is aligned with the perfect one on the levels of the half of the atoms that lie furthest from the defect. The atoms described are any hydroxyl's O, the nearest metal to any H on metal and, where electrons are trapped, the nearby metal or pair of metals whose spheres gain most s electrons in r²SCAN. Beside an H, those must also match the metals that hold the electrons in our DFT code. If that leaves no O or no metal, the most changed one is added, which is that within 4 Å whose 1s level the defect moves most, up or down. In, Ga and Zn count as bonded to O within 2.65, 2.35 and 2.5 Å, and to H within 2.45, 2.2 and 2.25, and H to O within 1.3.", "film's_making": "The film is modelled by 8 cubic, periodic and stoichiometric cells of 180 atoms, with no surface and no hydrogen of their own. A learned potential cooled each from a melt, at 10 K/ps from 1,900 to 700 K, at no pressure. r²SCAN relaxed the cells to zero pressure, though a cube keeps a shear stress of about 1 GPa, and aged them: it put a vacancy (neutral, and +2) or a proton at each O, or a hydride beside each metal atom, relaxed, undid that and relaxed again, and kept any form that was over 0.04 eV lower with no O–O or metal–metal bond. A wider search can still find lower ones. A sputtered or ALD film isn't made so, and its structure may differ.", "known_errors": "An initial-state shift can have the wrong sign beside a defect: in our first 450 or so defects, r²SCAN's hole added 0.4 to 1.0 eV at a hydroxyl, and took 0.3 to 1.0 eV from a metal with trapped electrons, 0.2 ± 0.1 from a hydride's metal and 0.1 ± 0.2 from an O beside a vacancy. Beside a charged defect that was alone, with no free carriers, the shifts would be roughly 0.2 eV higher for each positive charge and lower for each negative one, which can be 100% of them, and that isn't added. The few drawn atoms leave the zero of the shifts with a hole unsure by about 0.04 eV, or 8% of a shift of 0.5 eV. In five defects' cells, a cutoff of 600 eV or four k-points moved r²SCAN's shifts by at most 0.01 eV, or 2% of their mean size. Between gases, such shifts were within about 5% of those of PySCF with all electrons, though each metal had only two or three gases. No larger cell was tried, and no second code has repeated a film.", "lab_check": "Against hydroxyls' measured O 1s shifts in eight crystalline hydroxides and oxyhydroxides, r²SCAN's were 14% (0.16 eV) off on average, mostly too small, which passes our bar of 25%. LAK's and HSE06's were 12% off. In amorphous InGaZnO₄, ZnGa₂O₄ and ZnAl₂O₄, seven separations of O 1s from a metal's line, less the same in that metal's own oxide, were 92% (0.23 eV) off in r²SCAN, which misses that bar, though the sources themselves scatter by 0.1 to 0.3 eV. The shifts of metal–metal bonds in GaSe and InSe had the right sign and were 33% too small, but are too few for a test. No shift at a vacancy or a hydride was checked.", "series": "XPS shifts: added H atoms in amorphous Ga₂O₃", "cell": {"name": "cell 3, site 104", "atoms_with_no_defect": "Ga72 O108", "side_Å": 12.74, "film's_density_g/cm³": 5.26}, "charge": "−1", "hydrogen_is": "H on metal", "atoms_within_4_Å_of_the_defect_or_described_below,_by_their_numbers_in_this_cell,_xyz_in_Å": "H 180: 0.00 0.00 0.00; Ga 39: -1.31 -0.15 -0.75; Ga 36: 0.77 0.91 1.91; O 80: -0.37 -0.50 2.33; O 121: 1.61 -0.90 -1.63; O 155: -0.14 2.34 1.04; O 164: 2.35 0.10 1.35; O 159: -1.12 -1.12 -2.30; O 170: -2.11 1.59 -0.91; O 104: -0.98 -2.66 0.71; Ga 6: -2.00 -1.35 1.79; O 119: -2.91 -0.81 0.21; Ga 61: 2.62 -2.07 -0.67; Ga 48: -1.86 2.87 0.52; O 117: 2.10 -2.56 1.03; Ga 60: 0.56 -1.97 -2.90; Ga 12: 2.18 0.52 -2.78; O 122: 2.34 2.11 -1.69; Ga 7: 0.53 -3.42 1.53; Ga 32: 0.97 3.71 0.44", "about_this_form": ["This form came from a search for H on metal, which usually isn't the lowest at this charge: in r²SCAN a hydroxyl beside a metal–metal bond is often lower.", "The film doesn't go back once this defect is undone, so its changes include a lasting rearrangement."], "atoms": [{"line": "O 1s of atom 119", "is": "the most changed O within 4 Å", "neighbours_(and_how_many_O_each_metal_has)": "Ga at 1.90 Å (5 O), Ga at 1.97 Å (3 O), Ga at 2.17 Å (5 O)", "from_the_defect_Å": 3.02, "in_the_perfect_film": "Ga at 1.88 Å (5 O), Ga at 1.95 Å (5 O), Ga at 2.11 Å (5 O)", "moved_from_there_Å": 0.42, "initial-state_shift_in_r²SCAN_eV": 0.08, "of_which_the_change_from_the_perfect_film_eV": 0.6, "shift_with_the_hole_eV": {"r²SCAN": -0.32, "LAK": -0.32, "HSE06": -0.32}}, {"line": "Ga 2p of atom 39", "is": "the nearest metal to an H on metal", "neighbours": "O at 1.84, 1.92 and 1.97 Å; H at 1.52 Å; nearest metal Ga at 2.89 Å", "from_the_defect_Å": 1.52, "in_the_perfect_film": "O at 1.85, 1.90, 1.92 and 1.93 Å; nearest metal Ga at 3.08 Å", "moved_from_there_Å": 0.75, "initial-state_shift_in_r²SCAN_eV": 0.01, "of_which_the_change_from_the_perfect_film_eV": -0.45, "shift_with_the_hole_eV": {"r²SCAN": -0.15, "LAK": -0.15, "HSE06": -0.19}}], "other_atoms_within_4_Å": {"columns": "the atom (and its neighbours), its distance from the defect in Å, its initial-state shift in r²SCAN, and the change in that from the perfect film, in eV", "rows": ["Ga 36 (4 O) 2.25 0.19 -0.16", "O 80 (Ga3) 2.41 -0.34 -0.43", "O 121 (Ga3) 2.46 -0.41 -0.57", "O 155 (Ga3) 2.56 0.38 0.10", "O 164 (Ga3) 2.71 -0.18 0.04", "O 159 (Ga3) 2.79 -0.20 -0.04", "O 170 (Ga3) 2.79 0.29 -0.07", "O 104 (Ga3) 2.92 -0.17 -0.08", "Ga 6 (5 O) 3.00 0.06 0.15", "Ga 61 (4 O) 3.40 -0.17 -0.28", "Ga 48 (5 O) 3.46 0.23 0.13", "O 117 (Ga3) 3.47 0.47 -0.07", "Ga 60 (5 O) 3.55 -0.11 0.01", "Ga 12 (5 O) 3.57 -0.28 -0.17", "O 122 (Ga3) 3.57 -0.20 0.09", "Ga 7 (5 O) 3.79 -0.10 -0.18", "Ga 32 (4 O) 3.86 0.14 0.04"]}, "initial-state_shifts_in_r²SCAN_of_the_cell's_108_O": {"mean_change_from_the_perfect_film_of_the_10_within_4_Å_eV": -0.04, "greatest_eV": {"here": 0.85, "at_the_same_sites_in_the_perfect_film": 0.91}, "number_over_+0.8_eV": {"here": 1, "at_the_same_sites_in_the_perfect_film": 1}}, "rough_addition_to_the_shifts_beside_the_defect_if_it_were_alone,_with_no_background_or_free_carriers,_as_a_point_charge_in_the_film's_calculated_static_permittivity_eV": -0.24, "mean_seconds_for_one_hole_on_16_vCPUs,_with_the_last_two_starting_from_r²SCAN's_orbitals": {"the start in PBEsol": 230, "r²SCAN": 330, "LAK": 326, "HSE06": 2281}, "run_times": ["r²SCAN ground state, with core levels and field gradients, in VASP, 2 runs (180 to 181 atoms): 475 to 719 s each on 16 vCPUs (AMD EPYC, Intel Xeon).", "single points with a core hole in r²SCAN, then LAK, then HSE06, in VASP, 2 runs (181 atoms): 2,011 to 4,325 s each on 16 vCPUs (AMD EPYC).", "LAK ground state, with core levels and field gradients, in VASP (181 atoms): 482 s on 16 vCPUs (Intel Xeon).", "HSE06 ground state, with core levels and field gradients, in VASP (181 atoms): 3,068 s on 16 vCPUs (AMD EPYC)."]}